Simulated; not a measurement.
{"formula": "YRu2Ga2B", "space_group": "P4/mmm", "property": "Mössbauer parameters", "of": {"nucleus": "99Ru"}, "method": {"name": "r²SCAN", "program": "dft", "known_error": "In our tests its isomer shifts missed 11 measured ones by 0.06 mm/s on average, of a range of 1.9."}, "notes": ["The parameters are for atoms at rest. Velocities are for the γ ray of 89.4 keV. The coupling is eQVzz, for the excited level's tabulated quadrupole moment Q of +231 mb (Stone, IAEA, INDC(NDS)-0833, 2021).", "The isomer shift is against Ru metal, from the density at the nucleus by a straight line that is fitted to the measured shifts of 11 sites. Four of those are complex ions, which we calculated in salts of our own choice. We haven't compared this nucleus's calculated couplings with measured ones."], "values": {"sites": {"Ru": {"isomer_shift_mm_per_s": -0.34, "quadrupole_coupling_mm_per_s": -0.53, "Vzz_1e21_V_per_m2": -6.81, "asymmetry": 0.42, "Vzz_axis": "at right angles to c (towards a neighbouring B)"}}}, "structure": {"cell": {"a": 4.159, "c": 5.408}, "sites": [["Y", "1a", 0, 0, 0], ["Ru", "2e", 0, 0.5, 0.5], ["Ga", "2h", 0.5, 0.5, 0.2284], ["B", "1b", 0, 0, 0.5]], "relaxed_in": "r²SCAN", "starting_structure": "a calculated one, made by putting other elements into a structure from the Materials Project or the Crystallography Open Database and relaxing it with the learned potential PET-OMat"}, "ground_state": {"method": "r²SCAN", "program": "dft", "energy_above_hull_meV_per_atom": 0, "magnetic_order": "none"}, "notes_on_the_results": {"notes": ["By Löwdin's projections, Ru's d orbitals hold 7.36 electrons, and dxy + dx²−y² − (dxz + dyz)/2 − dz² is +0.28, with z along the axis of Vzz. These counts move charge from anions to cations, so they compare only between sites with like neighbours, and to about 0.03 electron. A positive imbalance makes Vzz more positive, but uneven p orbitals, which aren't counted, often outweigh it."]}, "run_times": {"this_property": ["r²SCAN single point with electric field gradients (6 atoms, 4,312 k-points): 11 s on 16 vCPUs (AMD EPYC).", "r²SCAN single point with electric field gradients (6 atoms, 1,936 k-points): 21 s on 4 vCPUs (AMD EPYC).", "r²SCAN single point (6 atoms, 972 k-points): 16 s on 4 vCPUs (AMD EPYC).", "Together these used 5.4 vCPU-minutes."]}}